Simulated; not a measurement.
{"formula": "Ti6Fe5", "space_group": "Immm", "property": "electric field gradients and quadrupole couplings", "method": {"name": "r²SCAN", "program": "dft", "known_error": "In our tests on 74 crystals, 83 quadrupole couplings of various elements lay typically 10% from the measured ones, and within 25% four times in five, though small ones can be far off."}, "notes": ["The gradients are for atoms at rest. Vzz is the tensor's principal value of largest size. A coupling is the size of eQVzz/h, for the isotope's tabulated quadrupole moment Q (Stone, IAEA, INDC(NDS)-0833, 2021). A site's number counts its element's sites in the structure's order.", "The remaining notes are on the crystal's structure and ground state.", "r²SCAN puts the magnetic metals Cr, Fe and Co too low in energy beside many of their compounds, so one that has been made can seem unstable, most of all where that element is among its competing phases."], "caution": "Some of these results are doubtful; see the notes after them.", "structure": {"cell": {"a": 4.135, "b": 5.801, "c": 12.41}, "sites": [["Ti", "4g", 0, 0.2574, 0], ["Ti", "8l", 0, 0.2446, 0.3364], ["Fe", "2b", 0, 0.5, 0.5], ["Fe", "4i", 0, 0, 0.1648], ["Fe", "4j", 0.5, 0, 0.3275]], "relaxed_in": "r²SCAN", "starting_structure": "a calculated one from the Alexandria database"}, "values": {"sites": {"Ti1": {"Vzz_1e21_V_per_m2": -4.29, "asymmetry": 0.96, "Vzz_axis": "along c", "isotope": "49Ti", "quadrupole_coupling_size_MHz": 25.6, "highest_NQR_line_MHz": 4.95}, "Ti2": {"Vzz_1e21_V_per_m2": 3.25, "asymmetry": 0.28, "Vzz_axis": "towards a neighbouring Fe", "isotope": "49Ti", "quadrupole_coupling_size_MHz": 19.4, "highest_NQR_line_MHz": 4.13}, "Fe1": {"Vzz_1e21_V_per_m2": 0.35, "asymmetry": 0.75}, "Fe2": {"Vzz_1e21_V_per_m2": null}, "Fe3": {"Vzz_1e21_V_per_m2": 1.48, "asymmetry": 0.85}}}, "ground_state": {"method": "r²SCAN", "program": "dft", "energy_above_hull_meV_per_atom": 109, "magnetic_order": "none"}, "notes_on_the_results": {"notes": ["In 10²¹ V/m², Vzz comes out as +0.25 (asymmetry 0.62) at Fe2. That isn't given as a value, since it changes much with the k-points.", "At Fe1 and Fe3, a coarser mesh of k-points may change the gradient by up to a quarter, or by 0.04 × 10²¹ V/m² where it is small.", "Where the asymmetry is near 1, Vzz's sign and axis say little."]}, "run_times": {"this_property": ["r²SCAN single point with electric field gradients (11 atoms, 1,280 k-points): 15 s on 16 vCPUs (AMD EPYC).", "r²SCAN single point with electric field gradients (11 atoms, 576 k-points): 58 s on 4 vCPUs (Intel Xeon).", "Together these used 7.9 vCPU-minutes."]}}